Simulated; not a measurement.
{"formula": "MnTiO3", "space_group": "R-3", "property": "the gap and the moments in a hybrid functional", "method": {"name": "a hybrid functional, starting from the crystal as relaxed in r²SCAN+U (U = 1.7 eV on Mn and 1.4 eV on Ti)", "program": "dft", "settings": {"hybrid": "r2SCANh"}, "run_in": "r²SCANh", "as_run": ["The DFT code calculated the crystal as relaxed in r²SCAN+U, with no atom moved and in its magnetic order, in r²SCANh, which has 10% exact exchange at every range, with the rest of exchange and correlation from r²SCAN."], "in_general": "Bands and any moments are made self-consistent in the hybrid from the ground state's magnetic order, with atoms held and without spin–orbit coupling. The less a crystal screens, the more exact exchange it needs. In our tests against 125 nonmagnetic solids' measured gaps, HSE06 was mostly nearer where PBE0 gave under 5 eV, which averaged 0.5 too wide. PBE0 was nearer above. Beyond 6.5 eV both fell short. The DFT code gives the levels and the moments, and our own scripts find the band edges among them."}, "notes": ["The DFT code calculated the crystal as relaxed in r²SCAN+U, with no atom moved and in its magnetic order, in r²SCANh, which has 10% exact exchange at every range, with the rest of exchange and correlation from r²SCAN."], "structure": {"cell": {"a": 5.143, "c": 14.29}, "sites": [["Mn", "6c", 0, 0, 0.1408], ["Ti", "6c", 0, 0, 0.3525], ["O", "18f", 0.015, 0.3775, 0.9227]], "relaxed_in": "r²SCAN+U (U = 1.7 eV on Mn and 1.4 eV on Ti)", "starting_structure": "a measured one from the Crystallography Open Database"}, "values": {"band_gap_by_r²SCANh_in_eV": 3.1}, "notes_on_the_results": {"notes": ["Band gap (r²SCANh): 3.10 eV, indirect, from a point near k = (0.43, −0.03, 0.73) to a point near k = (0.09, 0.39, 0.54). The least direct gap is 3.16 eV, at a point near k = (0.08, 0.4, 0.08). r²SCAN+U's own gap is 2.64 eV, and its least direct gap is 2.69 eV. Here k is in the reciprocal axes of the conventional cell.", "Moments in r²SCANh: Mn 4.16 (4.15 before) μB, with a net moment of 0.00 μB per formula unit."]}, "run_times": {"this_calculation": ["r²SCANh single point with band energies (10 atoms, 4×4×4 k-mesh, bands at 3 k-points, spin-polarised): 35 s on 16 vCPUs (AMD EPYC).", "PBEsol+U single point (10 atoms, 25 k-points, spin-polarised): 2 s on 4 vCPUs (AMD EPYC).", "r²SCANh single point (10 atoms, 4×4×4 k-mesh, spin-polarised): 22 s on 16 vCPUs (AMD EPYC).", "Together these used 15 vCPU-minutes."]}}